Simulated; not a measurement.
{"reaction": "Ga(iPr)Cl2 → GaCl2 + iPr", "what": "Loss of iPr from dichloro(isopropyl)gallium as a radical, in the gas", "ligands": {"iPr": "isopropyl"}, "about": "Each species is calculated as one uncharged molecule in vacuum, in its lowest form found, whatever its form in a real solid, liquid or vapour. Molecules are chosen to fill series, and some have never been made.", "series": ["Loss of iPr from M(iPr)Cl2 as a radical, in the gas", "Loss of X from GaCl2X as a radical, in the gas", "Loss of iPr from Ga(iPr)Z2 as a radical, in the gas"], "method": {"program": "The DFT code, in Gaussian basis sets, with all electrons and scalar relativity (X2C).", "structures": "Shapes, conformers and spins were searched with the learned potential OrbMol-v2. The lowest few of each spin were then relaxed in PBE0-D3(BJ), which also gave the harmonic vibrations. That used x2c-TZVPPall on C and H, and the energies' basis on other atoms.", "energies": "Single points on those structures, each with a search for lower electronic states, in x2c-TZVPPall (quadruple zeta from K on) with added diffuse functions, and with no counterpoise correction. Open shells are unrestricted, and so is a singlet where that lowers it. Each species has the spin that is lowest in ωB97M-V, which is the main method. ωB97M(2) is a double hybrid.", "CCSD(T)": "On restricted Hartree–Fock orbitals, in x2c-TZVPPall, plus MP2's change on going to x2c-QZVPPall with added diffuse functions. Hf to Hg instead have cc-pwCVTZ-PP and cc-pwCVQZ-PP, with core potentials. The valence is correlated, with any shells just under it, and the rest is frozen. It isn't extrapolated to a complete basis.", "thermal_terms": "An ideal gas at 1 bar, of rigid rotors with PBE0-D3(BJ)'s unscaled harmonic vibrations. The entropy of modes under about 100 cm⁻¹ is damped by Grimme's formula. Only one conformer counts, so entropies and free energies of floppy molecules are rough. All the methods share these terms, and the spin–orbit shift.", "charges_and_bond_orders": "Intrinsic charges and spin populations come from the DFT code's own form of intrinsic atomic orbitals, and bond orders are Wiberg–Mayer indices in similar orbitals.", "spin_orbit_coupling": "Only degenerate radicals' first-order lowering is counted, from their PBE0 orbitals, or for a free atom from the DFT code's built-in PBE atom."}, "check_against_measurements": "This reaction counts as unchecked, as the check had too few cases like it. On 36 measured main-group bond enthalpies (nearly all to H, halogens or alkyls, and none of them to Ga or In), ωB97M-V is off by a mean of 10 kJ/mol (3.1%), and passes the marks that were set beforehand.", "check_of_the_search": "Of 139 random reactions that were searched again, with 2.5 times the effort and other random starts, 0 of 263 species and 2 of 32 saddles came out over 4 kJ/mol lower. The largest fall in a barrier was 41 kJ/mol (13%). The reaction enthalpies moved by a mean of 0.1 kJ/mol (0.04%). That leaves out 1 whose repeat hadn't ended.", "products_less_reactants": {"enthalpy_at_298_K_kJ_per_mol": {"ωB97M-V": 279.8, "PBE0-D3(BJ)": 267.4, "r²SCAN-D4": 253.3, "ωB97M(2)": 289.3, "CCSD(T)": 291.9}, "agreement": "The 5 values agree on its sign. They span 39 kJ/mol, or 14% of ωB97M-V's.", "its_parts_kJ_per_mol": {"ωB97M-V electronic energy": 292.4, "spin–orbit shift": 0.0, "PBE0-D3(BJ) zero-point energy": -15.3, "heating to 298 K": 2.6}, "PBE0-D3(BJ)_entropy_at_298_K_J_per_mol_K": 184, "ωB97M-V_Gibbs_energy_at_1_bar_kJ_per_mol": {"298 K": 225, "500 K": 186, "700 K": 148}, "D3(BJ)_dispersion's_part_of_PBE0's_value_kJ_per_mol": 11.4}, "the_broken_bond_in_PBE0-D3(BJ)": {"ligand": "iPr", "distances_Å": {"Ga–C": 1.958}, "bond_order": 0.85, "relaxed_force_constant_N_per_m": 221, "ligand's_intrinsic_charge_e": -0.18, "ligand's_Bader_charge_e": -0.26, "electronic_energy_to_part_the_unrelaxed_fragments_kJ_per_mol": 312, "their_relaxation_afterwards_kJ_per_mol": {"the rest": -2, "the ligand": -31}}, "ceilings_on_the_rate": {"method": "A rough ceiling, as no path was searched: the equilibrium constant, times the rate at which the two products would rejoin if every collision of hard spheres 5 Å across did so, and at most kT/h. A barrier to rejoining, a change of spin or the need to line up makes the real rate lower, perhaps by powers of ten. It's the forward rate alone, in the high-pressure limit, so a small molecule at a reactor's pressure can be far slower, and a surface far faster. The rates aren't checked against measurements, and an error of 10 kJ/mol changes one 8-fold at 300 °C. The methods share their entropies, whose error can be tenfold too, and isn't in the spread.", "200 °C": {"log10_of_the_rate_per_s": {"ωB97M-V": -11.3, "PBE0-D3(BJ)": -9.9, "r²SCAN-D4": -8.4, "ωB97M(2)": -12.4, "CCSD(T)": -12.6}, "spread_across_methods_in_powers_of_ten": 4.3, "in_ωB97M-V": {"set_by": "the products' parting", "ΔH_kJ_per_mol": 279, "log10_of_the_prefactor_of_exp(−ΔH/RT)_per_s": 19.5}}, "300 °C": {"log10_of_the_rate_per_s": {"ωB97M-V": -5.9, "PBE0-D3(BJ)": -4.8, "r²SCAN-D4": -3.5, "ωB97M(2)": -6.8, "CCSD(T)": -7.0}, "spread_across_methods_in_powers_of_ten": 3.5, "in_ωB97M-V": {"set_by": "the products' parting", "ΔH_kJ_per_mol": 278, "log10_of_the_prefactor_of_exp(−ΔH/RT)_per_s": 19.4}}, "400 °C": {"log10_of_the_rate_per_s": {"ωB97M-V": -2.2, "PBE0-D3(BJ)": -1.2, "r²SCAN-D4": -0.1, "ωB97M(2)": -2.9, "CCSD(T)": -3.1}, "spread_across_methods_in_powers_of_ten": 3.0, "in_ωB97M-V": {"set_by": "the products' parting", "ΔH_kJ_per_mol": 277, "log10_of_the_prefactor_of_exp(−ΔH/RT)_per_s": 19.3}}}, "species": [{"species": "Ga(iPr)Cl2", "name": "dichloro(isopropyl)gallium", "formula": "C3H7Cl2Ga", "spin": "singlet", "starts_relaxed": {"by the learned potential": 24, "by DFT, until clearly higher": 2}, "in_PBE0-D3(BJ)": {"bonds_to_the_centre": [{"ligand": "iPr", "count": 1, "distances_Å": {"Ga–C": 1.958}, "bond_order": 0.85, "relaxed_force_constant_N_per_m": 221, "ligand's_intrinsic_charge_e": -0.18}, {"ligand": "Cl", "count": 2, "distances_Å": {"Ga–Cl": 2.137}, "bond_order": 0.97, "relaxed_force_constant_N_per_m": 231, "ligand's_intrinsic_charge_e": -0.32}], "angles_degrees": {"C–Ga–Cl": [123], "Cl–Ga–Cl": [114]}, "centre's_charge_e": {"intrinsic": 0.82, "Bader": 1.45}, "dipole_moment_D": 3.28, "highest_filled_level_eV": -8.13, "orbital_gap_eV": 6.88, "zero_point_energy_kJ_per_mol": 251.6, "entropy_at_298_K_J_per_mol_K": 404, "strongest_harmonic_infrared_bands_[cm⁻¹,km/mol]": [[390, 35], [424, 101], [3035, 64], [3102, 37], [3127, 28]], "atoms_Å": "Ga 0.000 0.000 0.000; C -0.660 -2.175 1.776; C 0.542 -1.516 1.115; C 1.397 -2.498 0.324; H -0.328 -2.960 2.462; H -1.315 -2.645 1.038; H -1.262 -1.464 2.344; H 1.164 -1.052 1.889; H 0.819 -2.987 -0.463; H 1.774 -3.284 0.985; H 2.254 -2.015 -0.146; Cl 1.214 0.772 -1.580; Cl -1.848 1.043 0.250"}}, {"species": "GaCl2", "name": "gallium dichloride", "formula": "Cl2Ga", "spin": "doublet", "⟨S²⟩_in_ωB97M-V": 0.754, "starts_relaxed": {"by the learned potential": 8, "by DFT, until clearly higher": 3}, "in_PBE0-D3(BJ)": {"bonds_to_the_centre": [{"ligand": "Cl", "count": 2, "distances_Å": {"Ga–Cl": 2.154}, "bond_order": 1.04, "relaxed_force_constant_N_per_m": 208, "ligand's_intrinsic_charge_e": -0.29}], "angles_degrees": {"Cl–Ga–Cl": [119]}, "centre's_charge_e": {"intrinsic": 0.58, "Bader": 1.1}, "centre's_intrinsic_spin_population": 0.69, "dipole_moment_D": 1.74, "highest_filled_level_eV": -7.15, "orbital_gap_eV": 2.98, "zero_point_energy_kJ_per_mol": 5.3, "entropy_at_298_K_J_per_mol_K": 302, "strongest_harmonic_infrared_bands_[cm⁻¹,km/mol]": [[113, 4], [363, 22], [412, 102]], "atoms_Å": "Ga 0.000 0.000 0.000; Cl -2.016 -0.518 0.554; Cl 1.107 -1.304 -1.309"}}, {"species": "iPr", "name": "isopropyl radical", "formula": "C3H7", "smiles": "C[CH]C", "spin": "doublet", "⟨S²⟩_in_ωB97M-V": 0.754}], "run_times": ["search over shapes, conformers and spins, with the learned potential OrbMol-v2, 3 runs (3 to 13 atoms): 12 to 39 s each on 4 vCPUs (AMD EPYC, Intel Xeon).", "PBE0-D3(BJ) relaxations and vibrations, in the DFT code (13 atoms): 157 s on 8 vCPUs (AMD EPYC).", "single points in four functionals, with PBE0's charges and bond orders, in the DFT code (13 atoms): 86 s on 8 vCPUs (AMD EPYC).", "PBE0-D3(BJ) relaxations and vibrations, in the DFT code, 2 runs (3 to 10 atoms): 15 to 71 s each on 4 vCPUs (AMD EPYC).", "single points in four functionals, with PBE0's charges and bond orders, in the DFT code, 2 runs (3 to 10 atoms): 21 to 28 s each on 4 vCPUs (AMD EPYC).", "CCSD(T) in a triple-zeta basis, and MP2 in a quadruple-zeta one, in the DFT code (13 atoms): 111 s on 16 vCPUs (AMD EPYC).", "CCSD(T) in a triple-zeta basis, and MP2 in a quadruple-zeta one, in the DFT code (3 atoms): 15 s on 4 vCPUs (AMD EPYC).", "CCSD(T) in a triple-zeta basis, and MP2 in a quadruple-zeta one, in the DFT code (10 atoms): 24 s on 8 vCPUs (AMD EPYC).", "PBE0-D3(BJ) single points of the two unrelaxed fragments, in the DFT code (3 atoms): 8 s on 4 vCPUs (AMD EPYC)."]}